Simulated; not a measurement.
{"formula": "LiAgMn2Cl6", "space_group": "R3", "property": "refractive index and optical absorption", "method": {"name": "r²SCAN+U by independent particles, moved to HSE06's gap, without excitons, local fields, phonons or spin–orbit coupling", "program": "dft", "known_error": "We have no test on magnets, and in our tests on 54 other crystals with direct gaps over 1.2 eV, it missed the refractive index measured below the gap by 3% on average."}, "notes": ["In a magnet one shift for all transitions is crude, and those within an ion's own shell, which colour many such crystals, are missing.", "The onsets share the error of HSE06's gap. We have no test on such salts of divalent manganese, and in our tests on ten ionic halides without moments, to which it gave 4 to 6 eV, HSE06 was 1.1 to 2.6 eV narrower than the measured band gap.", "The remaining notes are on the crystal's structure and ground state.", "In our tests on five chlorides and bromides, the gap in r²SCAN with a U was up to 1.5 eV too narrow.", "r²SCAN+U can choose the wrong magnetic order, or give one to a crystal that really has none."], "structure": {"cell": {"a": 6.528, "c": 17.573}, "sites": [["Li", "3a", 0, 0, 0], ["Ag", "3a", 0, 0, 0.4829], ["Mn", "3a", 0, 0, 0.1967], ["Mn", "3a", 0, 0, 0.6882], ["Cl", "9b", 0.0188, 0.6774, 0.2692], ["Cl", "9b", 0.0494, 0.3479, 0.7662]], "relaxed_in": "r²SCAN+U (U = 1.7 eV on Mn)", "starting_structure": "a calculated one from the Alexandria database"}, "values": {"refractive_index_at_long_wavelengths": 1.84, "electronic_permittivity": 3.37, "refractive_index_at_589_nm": 1.87, "refractive_index_at_589_nm_by_polarisation": {"across c": 1.87, "along c": 1.86}, "birefringence_at_long_wavelengths": 0.014, "birefringence_at_589_nm": 0.014, "abbe_number": 37, "onset_of_direct_absorption_at_1_per_μm_eV": 5.14, "onset_above_band_gap_eV": 0.28, "onset_of_direct_absorption_at_10_per_μm_eV": 5.4, "direct_absorption_at_589_nm_per_μm": 0, "efficiency_of_an_ideal_solar_cell_0.5_μm_thick_by_direct_absorption_percent": 0.0}, "ground_state": {"method": "r²SCAN+U", "program": "dft", "energy_above_hull_meV_per_atom": 21, "magnetic_order": "ferrimagnetic"}, "notes_on_the_results": {"notes": ["Every transition is moved up by 0.91 eV, which makes the least direct gap 4.94 eV, as in HSE06. The band gap in HSE06 is 4.86 eV, and without phonons nothing is absorbed between the two.", "The transition across r²SCAN+U's least direct gap, at Γ, is weak: its Kane energy 2|p|²/m is 0.74 eV, as a mean over polarisations (1.1 across c and 0.00 along c). That is summed over the 2 transitions within about 0.03 eV of the lowest. The first transition at that point whose mean Kane energy is 1 eV or more lies 0.86 eV higher.", "Some polarisation reaches 1 per μm at 5.10 eV, and at 5.23 eV all of them do, a spread of 0.12 eV. By axis, it is first reached at 5.10 eV across c and 5.23 eV along c.", "Up to 12 eV, the mean ε₂, smoothed by 0.1 eV, has peaks of 0.90 at 5.5 eV and 4.2 at 8.5 eV.", "The remaining notes are on the crystal's structure and ground state.", "Its opposed Mn moments are equal, as in an antiferromagnet, and it counts as ferrimagnetic only because no symmetry relates their sites."]}, "run_times": {"this_property": ["HSE06 single point with band energies (10 atoms, 3×3×3 k-mesh, bands at 5 k-points, spin-polarised): 58 s on 16 vCPUs (Intel Xeon).", "r²SCAN+U single point with independent-particle optics (10 atoms, 6×6×6 k-mesh, 99 bands, k·p interpolation between the k-points, spin-polarised): 89 s on 16 vCPUs (Intel Xeon).", "r²SCAN+U single point with independent-particle optics (10 atoms, 6×6×6 k-mesh, 1 k-point for the optics, 32 empty bands, spin-polarised): 30 s on 16 vCPUs (Intel Xeon).", "Together these used 47 vCPU-minutes."]}}